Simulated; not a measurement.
{"formula": "W5Mo", "space_group": "Cmmm", "property": "surface energy and work function", "of": {"face": "(0 2 1)", "termination": "half a plane of Mo, with W at 0.62 Å beneath it as cut"}, "method": {"name": "r²SCAN on a slab", "program": "dft", "known_error": "In our r²SCAN tests, work functions were 0.2 eV too low on average and up to 0.7 (37 faces of 16 crystals), and five elements' mean surface energies within 21% of measurement; compounds' are untested."}, "notes": ["The surface stress is rough: in our test on one face of a metal, it went from 0.8 to 1.9 N/m with the mesh and the thickness.", "The cut leaves half of one plane on each side, and a face that ends in a whole plane can have very different values.", "The cut breaks 39.1 W–W (2.74 to 3.17 Å), 23.5 W–Mo (2.74 to 3.16 Å) and 3.9 Mo–Mo (3.17 Å) bonds per nm², for the two new faces together.", "The slab is bare and stoichiometric. A learned potential (PET-OMat) chose its cut and starting positions, from which r²SCAN relaxed it. A reconstruction may have been missed, and no other thickness was tried.", "The values leave out spin–orbit coupling."], "values": {"surface_energy_J_per_m2": 4.03, "work_function_eV": 3.75, "tensile_surface_stress_averaged_over_directions_N_per_m": 3.4, "outer_atoms_move_out_from_slab_middle_A": {"Mo": -0.22}}, "structure": {"cell": {"a": 3.166, "b": 13.433, "c": 4.478}, "sites": [["W", "2a", 0, 0, 0], ["W", "4i", 0, 0.3335, 0], ["W", "4j", 0, 0.1666, 0.5], ["Mo", "2c", 0.5, 0, 0.5]], "relaxed_in": "r²SCAN", "starting_structure": "a calculated one from the Alexandria database", "slab": {"atoms": 48, "thickness_A": 14.9, "surface_cell": {"a": 6.33, "b": 8.23, "gamma": 101.1}}}, "ground_state": {"method": "r²SCAN", "program": "dft", "energy_above_hull_meV_per_atom": 8, "magnetic_order": "none"}, "notes_on_the_results": {"notes": ["Another cut of this face gives 4.06 J/m², as the mean of its two sides."]}, "run_times": {"this_property": ["The learned potential PET-OMat, first guess at the structure, which DFT may not use (6 atoms): 13 s on 4 vCPUs (AMD EPYC).", "The learned potential PET-OMat, screening and relaxations of candidate slabs, 3 runs (at most 112 atoms): from 24 s (1 face) to 99 s (15 faces) on 16 vCPUs, summing to 2.7 min.", "r²SCAN relaxation in a fixed cell, 4 runs (cell with vacuum): from 12 s (12 atoms, 108 k-points, 5 steps) to 2.1 min (48 atoms, 30 k-points, 6 steps) on 16 vCPUs (Intel Xeon), summing to 5.3 min.", "r²SCAN single point, 8 runs: from 18 s (12 atoms, 234 k-points, cell with vacuum) to 2.1 min (48 atoms, 63 k-points, cell with vacuum) on 16 vCPUs (Intel Xeon), summing to 7.5 min.", "Together these used 4.1 vCPU-hours.", "These runs were for 4 cuts of its faces together."]}}